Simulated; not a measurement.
{"pair": "Ge–Pd", "atomic_numbers": [32, 46], "series": ["Short-range repulsion between Ge and another atom", "Short-range repulsion between Pd and another atom"], "about": "The energy of two neutral atoms as they're pushed together, over that of the separate atoms in the same method. It sets how an ion scatters and slows in plasma etching, sputtering and implantation. Each value is that of the lowest electronic state found with the nuclei at rest. A real collision can be too fast to stay in that state, and can eject electrons, and in a solid the neighbours change the last few eV.", "method": "All-electron calculations in PySCF, spin-unrestricted, with scalar relativity (spin-free X2C), Gaussian nuclei, density fitting and no spin–orbit coupling. The basis is Dyall's uncontracted all-electron triple-zeta one, to which we added even-tempered diffuse functions, and d and f functions in its gaps. It has no counterpoise correction. Of the functionals, r²SCAN is the main one, and only ωB97M-V has a term for dispersion.", "search": "At each distance r²SCAN searched the spins and the numbers of filled σ, π, δ and φ orbitals, in the like double-zeta basis, with real orbitals and the symmetry C2v. It moved one electron at a time, tried the neighbouring distances' configurations and orbitals, and tried opposite spins on the two atoms. The other methods ranked up to twelve of its configurations within 2 eV of its lowest, in that basis. Its own lowest few and each of theirs were then run in the triple-zeta basis, where each method gives its lowest. They all start from r²SCAN's orbitals, so they can miss a state that it puts higher or lacks, as where Hartree–Fock would part the two spins further, or slide into another of the same symmetry. No solution's stability was tested, so one may be a saddle point, and too high. For each free atom, up to eight within 2 eV were run in every method. A d-block atom was also run from every high-spin filling of its s and d orbitals, and of their hybrids. Under about 100 eV, Hartree–Fock then made a like search of its own for the pair, and gives the lower of its two results. MP2 and CCSD(T) weren't run on that search's states.", "correlated_methods": "CCSD(T) is unrestricted MP2 in the triple-zeta basis, plus the difference between CCSD(T) and MP2 in the double-zeta one, without its highest empty orbitals. For the pair it's the lowest over the configurations that are lowest in r²SCAN, ωB97M-V or MP2. A run with an amplitude over 0.6 has broken down, and isn't counted, for the pair or for an atom. CCSD(T) also needs the same Hartree–Fock determinant in both bases. So under 100 eV it isn't given where a jump in the difference between their MP2 correlation energies suggests otherwise, as at about 0.2% of points. MP2 and CCSD(T) correlate the outer 30 of the 78 electrons, and are given only at distances where a gap still lies between those and the rest. In MP2 tests of four heavy pairs that freeze shallow shells, that raised the repulsion by up to 4% at 20 to 110 eV, and by up to 16% at a few eV.", "formulas": "ZBL, Kr–C and Molière aren't calculations of this pair. They're the general screened Coulomb formulas that simulators of sputtering and implantation use, with the last two on Firsov's screening length, as in SDTrimSP's manual (Mutzke et al., report IPP 2019-02).", "numerical_checks": "A sample of 89 pairs was searched again, about twice as widely. Atoms with open d shells are the hardest to search, and there is one such atom in 39 of those pairs, and two in 14. Of the sample's 1845 distances, the second search was over 0.05 eV lower at 5 (at worst by 0.08 eV, for Mg–La at 2.2 Å, or 4% of its energy of 2.11 eV), and the first at 4 (at worst by 0.12 eV, for Br–Zr at 2 Å, or 7.1% of its energy of -1.67 eV). At 24 test geometries of 12 pairs, a much finer grid, exact integrals on the same density, and dropping fewer nearly dependent functions each moved r²SCAN's repulsion by at most 0.004 eV, and at most 0.7%.", "lab_check": "This sort of pair hasn't been checked against measurements, which we have only for pairs of noble gases. Pairs of noble gases missed our check against 26 curves of 14 pairs, which were fitted to the scattering of fast beams between 1954 and 1974, and mostly come from one review (Leonas, Sov. Phys. Usp. 15, 266 (1973)). At the middles of those curves, from 0.4 to 78 eV, r²SCAN's closest approach is off by a mean 5.4% (the mark was 5%, the signed mean is +3.7% and the worst 13%), CCSD(T)'s by 5.4% and the ZBL formula's by 9.7%. In its changes between pairs, of a mean 0.61 Å, r²SCAN is off by 21% (the mark was a third), with the right sign in 219 of the 222 over 0.1 Å.", "free_atoms_in_r²SCAN": {"Ge": {"spin": 2, "highest_filled_level_eV": -4.69}, "Pd": {"spin": 0, "highest_filled_level_eV": -4.03, "spin_in_other_methods": {"Hartree–Fock": 2}}}, "energies_eV": [{"distance_Å": 0.3, "r²SCAN": 9154.5, "LDA": 9133.0, "PBE0": 9150.5, "ωB97M-V": 9155.7, "Hartree–Fock": 9166.4, "ZBL": 9292.0, "Kr–C": 8970.5, "Molière": 9444.8}, {"distance_Å": 0.35, "r²SCAN": 6111.8, "LDA": 6093.8, "PBE0": 6107.8, "ωB97M-V": 6112.4, "Hartree–Fock": 6118.2, "ZBL": 6244.3, "Kr–C": 6033.0, "Molière": 6634.4}, {"distance_Å": 0.4, "r²SCAN": 4265.6, "LDA": 4250.8, "PBE0": 4262.8, "ωB97M-V": 4266.7, "Hartree–Fock": 4271.9, "ZBL": 4341.9, "Kr–C": 4188.0, "Molière": 4808.0}, {"distance_Å": 0.45, "r²SCAN": 3081.6, "LDA": 3069.4, "PBE0": 3080.3, "ωB97M-V": 3083.4, "Hartree–Fock": 3091.0, "ZBL": 3102.9, "Kr–C": 2982.3, "Molière": 3562.9}, {"distance_Å": 0.5, "r²SCAN": 2198.5, "LDA": 2189.5, "PBE0": 2197.4, "ωB97M-V": 2200.0, "Hartree–Fock": 2202.7, "ZBL": 2267.4, "Kr–C": 2169.2, "Molière": 2684.0}, {"distance_Å": 0.6, "r²SCAN": 1165.2, "LDA": 1159.2, "PBE0": 1164.9, "ωB97M-V": 1166.8, "Hartree–Fock": 1167.8, "ZBL": 1275.6, "Kr–C": 1207.6, "Molière": 1576.8}, {"distance_Å": 0.7, "r²SCAN": 672.6, "LDA": 668.1, "PBE0": 672.8, "ωB97M-V": 674.2, "Hartree–Fock": 675.4, "ZBL": 756.3, "Kr–C": 708.6, "Molière": 956.4}, {"distance_Å": 0.8, "r²SCAN": 411.6, "LDA": 408.0, "PBE0": 412.1, "ωB97M-V": 413.2, "Hartree–Fock": 415.0, "MP2": 411.5, "CCSD(T)": 412.0, "ZBL": 466.2, "Kr–C": 432.3, "Molière": 593.0}, {"distance_Å": 0.9, "r²SCAN": 258.1, "LDA": 255.1, "PBE0": 258.7, "ωB97M-V": 259.7, "Hartree–Fock": 261.7, "MP2": 258.4, "CCSD(T)": 258.8, "ZBL": 296.2, "Kr–C": 271.5, "Molière": 373.6}, {"distance_Å": 1.0, "r²SCAN": 162.3, "LDA": 159.8, "PBE0": 163.2, "ωB97M-V": 164.0, "Hartree–Fock": 166.2, "MP2": 162.9, "CCSD(T)": 163.3, "ZBL": 193.0, "Kr–C": 174.2, "Molière": 238.4}, {"distance_Å": 1.1, "r²SCAN": 100.4, "LDA": 98.2, "PBE0": 101.2, "ωB97M-V": 102.0, "Hartree–Fock": 104.0, "MP2": 100.2, "CCSD(T)": 101.0, "ZBL": 128.5, "Kr–C": 113.7, "Molière": 153.7}, {"distance_Å": 1.2, "r²SCAN": 60.98, "LDA": 59.28, "PBE0": 61.72, "ωB97M-V": 62.43, "Hartree–Fock": 64.18, "MP2": 60.83, "CCSD(T)": 61.49, "ZBL": 87.22, "Kr–C": 75.09, "Molière": 99.9}, {"distance_Å": 1.3, "r²SCAN": 36.6, "LDA": 34.92, "PBE0": 37.31, "ωB97M-V": 37.95, "Hartree–Fock": 39.49, "MP2": 36.17, "CCSD(T)": 36.88, "ZBL": 60.24, "Kr–C": 50.11, "Molière": 65.39}, {"distance_Å": 1.4, "r²SCAN": 21.31, "LDA": 19.68, "PBE0": 22.0, "ωB97M-V": 22.6, "Hartree–Fock": 24.2, "MP2": 20.73, "CCSD(T)": 21.44, "ZBL": 42.27, "Kr–C": 33.7, "Molière": 43.05}, {"distance_Å": 1.5, "r²SCAN": 11.61, "LDA": 10.12, "PBE0": 12.29, "ωB97M-V": 12.87, "Hartree–Fock": 14.66, "MP2": 11.03, "CCSD(T)": 11.75, "ZBL": 30.1, "Kr–C": 22.81, "Molière": 28.49}, {"distance_Å": 1.6, "r²SCAN": 5.501, "LDA": 4.127, "PBE0": 6.185, "ωB97M-V": 6.731, "Hartree–Fock": 8.668, "MP2": 4.937, "CCSD(T)": 5.648, "ZBL": 21.72, "Kr–C": 15.53, "Molière": 18.94}, {"distance_Å": 1.8, "r²SCAN": -0.648, "LDA": -1.852, "PBE0": 0.022, "ωB97M-V": 0.518, "Hartree–Fock": 2.536, "MP2": -1.108, "CCSD(T)": -0.486, "ZBL": 11.72, "Kr–C": 7.284, "Molière": 8.466}, {"distance_Å": 2.0, "r²SCAN": -2.752, "LDA": -3.831, "PBE0": -2.107, "ωB97M-V": -1.655, "Hartree–Fock": 0.214, "MP2": -3.015, "CCSD(T)": -2.576, "ZBL": 6.574, "Kr–C": 3.464, "Molière": 3.831}], "closest_approach": {"about": "The turning point of a head-on collision with that energy in the centre-of-mass frame, by interpolating each method's energies.", "values": [{"energy_eV": 1, "distance_Å": {"r²SCAN": 1.722, "LDA": 1.679, "PBE0": 1.75, "ωB97M-V": 1.774, "Hartree–Fock": 1.891, "MP2": 1.703, "CCSD(T)": 1.728, "ZBL": 2.726, "Kr–C": 2.34, "Molière": 2.344}, "formulas'_errors_in_%_of_r²SCAN's_distance": {"ZBL": 58.3, "Kr–C": 35.9, "Molière": 36.1}, "of_the_methods_but_Hartree–Fock": {"spread_in_%_of_r²SCAN's_distance": 5.5, "against_ZBL": "all stop the atoms closer together"}}, {"energy_eV": 3, "distance_Å": {"r²SCAN": 1.659, "LDA": 1.626, "PBE0": 1.678, "ωB97M-V": 1.694, "Hartree–Fock": 1.778, "MP2": 1.645, "CCSD(T)": 1.663, "ZBL": 2.29, "Kr–C": 2.039, "Molière": 2.062}, "formulas'_errors_in_%_of_r²SCAN's_distance": {"ZBL": 38.0, "Kr–C": 22.9, "Molière": 24.3}, "of_the_methods_but_Hartree–Fock": {"spread_in_%_of_r²SCAN's_distance": 4.1, "against_ZBL": "all stop the atoms closer together"}}, {"energy_eV": 10, "distance_Å": {"r²SCAN": 1.522, "LDA": 1.502, "PBE0": 1.532, "ωB97M-V": 1.541, "Hartree–Fock": 1.574, "MP2": 1.514, "CCSD(T)": 1.524, "ZBL": 1.854, "Kr–C": 1.716, "Molière": 1.758}, "formulas'_errors_in_%_of_r²SCAN's_distance": {"ZBL": 21.8, "Kr–C": 12.7, "Molière": 15.5}, "of_the_methods_but_Hartree–Fock": {"spread_in_%_of_r²SCAN's_distance": 2.6, "against_ZBL": "all stop the atoms closer together"}}, {"energy_eV": 30, "distance_Å": {"r²SCAN": 1.338, "LDA": 1.327, "PBE0": 1.342, "ωB97M-V": 1.346, "Hartree–Fock": 1.356, "MP2": 1.335, "CCSD(T)": 1.339, "ZBL": 1.501, "Kr–C": 1.43, "Molière": 1.487}, "formulas'_errors_in_%_of_r²SCAN's_distance": {"ZBL": 12.2, "Kr–C": 6.9, "Molière": 11.2}, "of_the_methods_but_Hartree–Fock": {"spread_in_%_of_r²SCAN's_distance": 1.4, "against_ZBL": "all stop the atoms closer together"}}, {"energy_eV": 100, "distance_Å": {"r²SCAN": 1.101, "LDA": 1.096, "PBE0": 1.102, "ωB97M-V": 1.104, "Hartree–Fock": 1.108, "MP2": 1.1, "CCSD(T)": 1.102, "ZBL": 1.164, "Kr–C": 1.131, "Molière": 1.2}, "formulas'_errors_in_%_of_r²SCAN's_distance": {"ZBL": 5.8, "Kr–C": 2.7, "Molière": 9.0}, "of_the_methods_but_Hartree–Fock": {"spread_in_%_of_r²SCAN's_distance": 0.7, "against_ZBL": "all stop the atoms closer together"}}, {"energy_eV": 300, "distance_Å": {"r²SCAN": 0.868, "LDA": 0.865, "PBE0": 0.868, "ωB97M-V": 0.869, "Hartree–Fock": 0.87, "MP2": 0.868, "CCSD(T)": 0.868, "ZBL": 0.897, "Kr–C": 0.878, "Molière": 0.949}, "formulas'_errors_in_%_of_r²SCAN's_distance": {"ZBL": 3.4, "Kr–C": 1.2, "Molière": 9.3}, "of_the_methods_but_Hartree–Fock": {"spread_in_%_of_r²SCAN's_distance": 0.4, "against_ZBL": "all stop the atoms closer together"}}, {"energy_eV": 1000, "distance_Å": {"r²SCAN": 0.627, "LDA": 0.626, "PBE0": 0.627, "ωB97M-V": 0.627, "Hartree–Fock": 0.627, "ZBL": 0.646, "Kr–C": 0.634, "Molière": 0.691}, "formulas'_errors_in_%_of_r²SCAN's_distance": {"ZBL": 3.0, "Kr–C": 1.3, "Molière": 10.3}, "of_the_methods_but_Hartree–Fock": {"spread_in_%_of_r²SCAN's_distance": 0.2, "against_ZBL": "all stop the atoms closer together"}}, {"energy_eV": 3000, "distance_Å": {"r²SCAN": 0.454, "LDA": 0.4534, "PBE0": 0.454, "ωB97M-V": 0.4541, "Hartree–Fock": 0.4545, "ZBL": 0.4552, "Kr–C": 0.4491, "Molière": 0.4801}, "formulas'_errors_in_%_of_r²SCAN's_distance": {"ZBL": 0.3, "Kr–C": -1.1, "Molière": 5.7}, "of_the_methods_but_Hartree–Fock": {"spread_in_%_of_r²SCAN's_distance": 0.2, "against_ZBL": "all stop the atoms closer together"}}]}, "momentum_transfer_cross_section": {"about": "The classical scattering integral of 1 − cos θ over the impact area, at that energy in the centre-of-mass frame, by our own quadrature. A calculated curve counts only where it's positive, so the pair's attraction is left out. The nuclear stopping is the energy that the moving atom loses to one at rest, integrated over the impact area, and so is that area times half its loss in a head-on collision. It's for the elements' mean masses, and leaves out electronic stopping.", "values": [{"energy_eV": 100, "area_Å²": {"r²SCAN": 4.34, "LDA": 4.31, "PBE0": 4.35, "ωB97M-V": 4.37, "Hartree–Fock": 4.39, "MP2": 4.34, "CCSD(T)": 4.35, "ZBL": 4.96, "Kr–C": 4.64, "Molière": 5.15}, "formulas'_errors_in_%_of_r²SCAN's_area": {"ZBL": 14.2, "Kr–C": 6.9, "Molière": 18.7}, "nuclear_stopping": {"Ge on Pd": {"energy_in_the_laboratory_eV": 168, "eV_Å²": {"r²SCAN": 352.0, "ZBL": 402.0}}, "Pd on Ge": {"energy_in_the_laboratory_eV": 247, "eV_Å²": {"r²SCAN": 516.0, "ZBL": 590.0}}}}, {"energy_eV": 300, "area_Å²": {"r²SCAN": 2.82, "LDA": 2.81, "PBE0": 2.83, "ωB97M-V": 2.83, "Hartree–Fock": 2.84, "MP2": 2.83, "CCSD(T)": 2.83, "ZBL": 3.02, "Kr–C": 2.88, "Molière": 3.32}, "formulas'_errors_in_%_of_r²SCAN's_area": {"ZBL": 6.9, "Kr–C": 2.2, "Molière": 17.7}, "nuclear_stopping": {"Ge on Pd": {"energy_in_the_laboratory_eV": 505, "eV_Å²": {"r²SCAN": 687.0, "ZBL": 734.0}}, "Pd on Ge": {"energy_in_the_laboratory_eV": 740, "eV_Å²": {"r²SCAN": 1010.0, "ZBL": 1080.0}}}}, {"energy_eV": 1000, "area_Å²": {"r²SCAN": 1.53, "LDA": 1.53, "PBE0": 1.53, "ωB97M-V": 1.53, "Hartree–Fock": 1.53, "ZBL": 1.62, "Kr–C": 1.56, "Molière": 1.85}, "formulas'_errors_in_%_of_r²SCAN's_area": {"ZBL": 5.9, "Kr–C": 2.2, "Molière": 21.1}, "nuclear_stopping": {"Ge on Pd": {"energy_in_the_laboratory_eV": 1682, "eV_Å²": {"r²SCAN": 1240.0, "ZBL": 1320.0}}, "Pd on Ge": {"energy_in_the_laboratory_eV": 2465, "eV_Å²": {"r²SCAN": 1820.0, "ZBL": 1930.0}}}}, {"energy_eV": 3000, "area_Å²": {"r²SCAN": 0.818, "LDA": 0.816, "PBE0": 0.818, "ωB97M-V": 0.818, "Hartree–Fock": 0.819, "ZBL": 0.842, "Kr–C": 0.817, "Molière": 0.957}, "formulas'_errors_in_%_of_r²SCAN's_area": {"ZBL": 2.9, "Kr–C": -0.1, "Molière": 17.0}, "nuclear_stopping": {"Ge on Pd": {"energy_in_the_laboratory_eV": 5047, "eV_Å²": {"r²SCAN": 1990.0, "ZBL": 2050.0}}, "Pd on Ge": {"energy_in_the_laboratory_eV": 7396, "eV_Å²": {"r²SCAN": 2920.0, "ZBL": 3000.0}}}}]}, "electronic_states": {"about": "In r²SCAN. The screening is the energy as a share of the bare nuclei's repulsion. The spin is the excess of electrons with one spin over those with the other, or 2S. Where S² is well over S(S + 1), the determinant mixes several spin states, and its spin needn't be the true ground state's. Other methods' spins are given where their lowest configuration's differs. A dipole is positive if the second atom's end is. The next configuration's energy is over the lowest's, and is given only where one that was run lies within 1 eV. It has to differ in its numbers of σ, π, δ or φ electrons, or of doubly filled orbitals.", "values": [{"distance_Å": 0.3, "screening": 0.13, "electrons": "30 σ, 33 π, 12 δ, 3 φ", "spin": 2, "S²": 2.01, "highest_filled_level_eV": -3.04, "dipole_D": -2.34, "starts_tried": 21}, {"distance_Å": 0.35, "screening": 0.101, "electrons": "30 σ, 36 π, 12 δ", "spin": 0, "S²": 0.0, "highest_filled_level_eV": -5.8, "dipole_D": -0.96, "starts_tried": 8}, {"distance_Å": 0.4, "screening": 0.0805, "electrons": "30 σ, 36 π, 12 δ", "spin": 0, "S²": 0.0, "highest_filled_level_eV": -6.5, "dipole_D": 0.34, "starts_tried": 9}, {"distance_Å": 0.45, "screening": 0.0654, "electrons": "30 σ, 36 π, 12 δ", "spin": 0, "S²": 0.0, "highest_filled_level_eV": -6.07, "dipole_D": 2.67, "starts_tried": 9}, {"distance_Å": 0.5, "screening": 0.0519, "electrons": "32 σ, 34 π, 12 δ", "spin": 2, "S²": 2.01, "highest_filled_level_eV": -5.3, "dipole_D": -2.03, "next_configuration_eV": 0.78, "starts_tried": 11}, {"distance_Å": 0.6, "screening": 0.033, "electrons": "32 σ, 34 π, 12 δ", "spin": 2, "S²": 2.01, "highest_filled_level_eV": -4.73, "dipole_D": -2.1, "next_configuration_eV": 0.95, "starts_tried": 11}, {"distance_Å": 0.7, "screening": 0.0222, "electrons": "32 σ, 34 π, 12 δ", "spin": 2, "S²": 2.01, "highest_filled_level_eV": -4.88, "dipole_D": -2.43, "next_configuration_eV": 0.95, "starts_tried": 10}, {"distance_Å": 0.8, "screening": 0.0155, "electrons": "32 σ, 34 π, 12 δ", "spin": 2, "S²": 2.01, "highest_filled_level_eV": -5.32, "dipole_D": -2.23, "next_configuration_eV": 0.95, "starts_tried": 10}, {"distance_Å": 0.9, "screening": 0.011, "electrons": "32 σ, 34 π, 12 δ", "spin": 2, "S²": 2.02, "highest_filled_level_eV": -5.26, "dipole_D": -1.67, "next_configuration_eV": 0.7, "starts_tried": 13}, {"distance_Å": 1.0, "screening": 0.00766, "electrons": "32 σ, 34 π, 12 δ", "spin": 2, "S²": 2.09, "highest_filled_level_eV": -4.92, "dipole_D": -0.17, "spin_in_other_methods": {"Hartree–Fock": 4}, "next_configuration_eV": 0.74, "starts_tried": 16}, {"distance_Å": 1.1, "screening": 0.00521, "electrons": "33 σ, 33 π, 12 δ", "spin": 2, "S²": 2.01, "highest_filled_level_eV": -4.34, "dipole_D": -1.65, "next_configuration_eV": 0.1, "starts_tried": 16}, {"distance_Å": 1.2, "screening": 0.00345, "electrons": "33 σ, 33 π, 12 δ", "spin": 2, "S²": 2.01, "highest_filled_level_eV": -4.13, "dipole_D": -1.23, "next_configuration_eV": 0.52, "starts_tried": 12}, {"distance_Å": 1.3, "screening": 0.00224, "electrons": "33 σ, 33 π, 12 δ", "spin": 2, "S²": 2.01, "highest_filled_level_eV": -4.01, "dipole_D": -0.83, "spin_in_other_methods": {"LDA": 0, "MP2": 0, "CCSD(T)": 0}, "next_configuration_eV": 0.16, "starts_tried": 12}, {"distance_Å": 1.4, "screening": 0.00141, "electrons": "34 σ, 32 π, 12 δ", "spin": 0, "S²": 0.0, "highest_filled_level_eV": -4.24, "dipole_D": -1.35, "spin_in_other_methods": {"Hartree–Fock": 2}, "next_configuration_eV": 0.12, "starts_tried": 11}, {"distance_Å": 1.5, "screening": 0.000821, "electrons": "34 σ, 32 π, 12 δ", "spin": 0, "S²": 0.0, "highest_filled_level_eV": -4.35, "dipole_D": -0.99, "spin_in_other_methods": {"Hartree–Fock": 2}, "next_configuration_eV": 0.31, "starts_tried": 11}, {"distance_Å": 1.6, "screening": 0.000415, "electrons": "34 σ, 32 π, 12 δ", "spin": 0, "S²": 0.0, "highest_filled_level_eV": -4.44, "dipole_D": -0.71, "spin_in_other_methods": {"Hartree–Fock": 2}, "next_configuration_eV": 0.44, "starts_tried": 8}, {"distance_Å": 1.8, "screening": -5.5e-05, "electrons": "34 σ, 32 π, 12 δ", "spin": 0, "S²": 0.0, "highest_filled_level_eV": -4.53, "dipole_D": -0.35, "spin_in_other_methods": {"Hartree–Fock": 2}, "next_configuration_eV": 0.54, "starts_tried": 12}, {"distance_Å": 2.0, "screening": -0.00026, "electrons": "34 σ, 32 π, 12 δ", "spin": 0, "S²": 0.0, "highest_filled_level_eV": -4.55, "dipole_D": -0.28, "spin_in_other_methods": {"Hartree–Fock": 2}, "next_configuration_eV": 0.5, "starts_tried": 12}]}, "convergence_with_the_basis": [{"distance_Å": 0.45, "r²SCAN_eV": {"double_zeta": 3121.6, "triple_zeta": 3081.6, "quadruple_zeta": 3076.4}, "triple_over_quadruple_in_%": 0.2}, {"distance_Å": 0.9, "r²SCAN_eV": {"double_zeta": 260.8, "triple_zeta": 258.1, "quadruple_zeta": 257.1}, "triple_over_quadruple_in_%": 0.4}, {"distance_Å": 1.3, "r²SCAN_eV": {"double_zeta": 36.97, "triple_zeta": 36.6, "quadruple_zeta": 36.49}, "triple_over_quadruple_in_%": 0.3}, {"distance_Å": 1.6, "r²SCAN_eV": {"double_zeta": 5.64, "triple_zeta": 5.501, "quadruple_zeta": 5.461}, "triple_over_quadruple_in_%": 0.7}], "against_VASP": {"about": "How close VASP's PAW files can come. These are other runs than those above: r²SCAN without spin and with Fermi smearing of 0.3 eV, for the pair and its atoms, so that both codes treat spin and occupations alike. The values are free energies. VASP had its PBE-made files, a cubic box of 11 Å and the stated cutoff. Its error is against PySCF with all electrons, and includes those of its frozen cores, its overlapping spheres, its cutoff and its box, and that of PySCF's basis. The box's reached 3.5% in tests with Cs, at 3 eV. VASP's error is given as a percentage only where the all-electron repulsion is over 3 eV. A null is a run that didn't converge or finish, as VASP's may not where its spheres overlap far.", "values": [{"distance_Å": 1.0, "all_electrons_eV": 162.5, "VASP_eV": {"Ge and Pd at 400 eV": 69.44, "Ge_d and Pd_pv at 400 eV": 103.0, "Ge_sv_GW and Pd_sv_GW at 900 eV": 207.6}, "error_in_%": {"Ge and Pd at 400 eV": -57.3, "Ge_d and Pd_pv at 400 eV": -36.6, "Ge_sv_GW and Pd_sv_GW at 900 eV": 27.8}}, {"distance_Å": 1.1, "all_electrons_eV": 100.3, "VASP_eV": {"Ge and Pd at 400 eV": 47.36, "Ge_d and Pd_pv at 400 eV": 59.63, "Ge_sv_GW and Pd_sv_GW at 900 eV": 117.9}, "error_in_%": {"Ge and Pd at 400 eV": -52.8, "Ge_d and Pd_pv at 400 eV": -40.6, "Ge_sv_GW and Pd_sv_GW at 900 eV": 17.5}}, {"distance_Å": 1.2, "all_electrons_eV": 60.96, "VASP_eV": {"Ge and Pd at 400 eV": 32.58, "Ge_d and Pd_pv at 400 eV": 36.58, "Ge_sv_GW and Pd_sv_GW at 900 eV": 67.65}, "error_in_%": {"Ge and Pd at 400 eV": -46.6, "Ge_d and Pd_pv at 400 eV": -40.0, "Ge_sv_GW and Pd_sv_GW at 900 eV": 11.0}}, {"distance_Å": 1.3, "all_electrons_eV": 36.48, "VASP_eV": {"Ge and Pd at 400 eV": 22.26, "Ge_d and Pd_pv at 400 eV": 23.66, "Ge_sv_GW and Pd_sv_GW at 900 eV": 38.92}, "error_in_%": {"Ge and Pd at 400 eV": -39.0, "Ge_d and Pd_pv at 400 eV": -35.1, "Ge_sv_GW and Pd_sv_GW at 900 eV": 6.7}}, {"distance_Å": 1.4, "all_electrons_eV": 21.18, "VASP_eV": {"Ge and Pd at 400 eV": 14.6, "Ge_d and Pd_pv at 400 eV": 15.47, "Ge_sv_GW and Pd_sv_GW at 900 eV": 22.01}, "error_in_%": {"Ge and Pd at 400 eV": -31.1, "Ge_d and Pd_pv at 400 eV": -27.0, "Ge_sv_GW and Pd_sv_GW at 900 eV": 3.9}}, {"distance_Å": 1.5, "all_electrons_eV": 11.55, "VASP_eV": {"Ge and Pd at 400 eV": 8.733, "Ge_d and Pd_pv at 400 eV": 9.598, "Ge_sv_GW and Pd_sv_GW at 900 eV": 11.84}, "error_in_%": {"Ge and Pd at 400 eV": -24.4, "Ge_d and Pd_pv at 400 eV": -16.9, "Ge_sv_GW and Pd_sv_GW at 900 eV": 2.5}}, {"distance_Å": 1.6, "all_electrons_eV": 5.483, "VASP_eV": {"Ge and Pd at 400 eV": 4.335, "Ge_d and Pd_pv at 400 eV": 5.147, "Ge_sv_GW and Pd_sv_GW at 900 eV": 5.622}, "error_in_%": {"Ge and Pd at 400 eV": -20.9, "Ge_d and Pd_pv at 400 eV": -6.1, "Ge_sv_GW and Pd_sv_GW at 900 eV": 2.5}}, {"distance_Å": 1.8, "all_electrons_eV": -0.65, "VASP_eV": {"Ge and Pd at 400 eV": -0.871, "Ge_d and Pd_pv at 400 eV": -0.489, "Ge_sv_GW and Pd_sv_GW at 900 eV": -0.605}}, {"distance_Å": 2.0, "all_electrons_eV": -2.78, "VASP_eV": {"Ge and Pd at 400 eV": -2.885, "Ge_d and Pd_pv at 400 eV": -2.762, "Ge_sv_GW and Pd_sv_GW at 900 eV": -2.775}}, {"distance_Å": 2.2, "all_electrons_eV": -3.221, "VASP_eV": {"Ge and Pd at 400 eV": -3.299, "Ge_d and Pd_pv at 400 eV": -3.234, "Ge_sv_GW and Pd_sv_GW at 900 eV": -3.23}}]}, "run_times": ["a free atom's levels in PySCF, in r²SCAN and then Hartree–Fock, to choose its frozen core, 2 runs (1 atoms): 3 to 4 s each on 16 vCPUs (AMD EPYC).", "all-electron runs of a free atom in PySCF: a search of its configurations in r²SCAN, and then LDA, PBE0, ωB97M-V, Hartree–Fock, MP2 and CCSD(T), 2 runs (1 atoms): 18 to 75 s each on 16 vCPUs (AMD EPYC).", "all-electron runs of the pair at each distance in PySCF: a search of its configurations in r²SCAN, and then LDA, PBE0, ωB97M-V, Hartree–Fock, MP2 and CCSD(T) (2 atoms): 2,912 s on 32 vCPUs (Intel Xeon).", "a search of the pair's configurations, in all-electron Hartree–Fock in PySCF (2 atoms): 1,269 s on 16 vCPUs (AMD EPYC).", "all-electron runs of a free atom in PySCF, from each high-spin filling of its s and d orbitals: r²SCAN, LDA, PBE0, ωB97M-V, Hartree–Fock, MP2 and CCSD(T) (1 atoms): 77 s on 16 vCPUs (AMD EPYC).", "all-electron r²SCAN single points without spin in PySCF, of the pair and its atoms (2 atoms): 161 s on 16 vCPUs (AMD EPYC)."]}